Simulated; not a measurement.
{"formula": "Rb2LiPa2S6", "space_group": "C2/m", "property": "a calculation that gave no result", "of": {"calculation": "relaxation and ground state"}, "method": {"name": "r²SCAN+rVV10", "program": "dft"}, "structure": {"cell": {"a": 6.935, "b": 12.251, "c": 8.092, "beta": 105.21}, "sites": [["Rb", "4g", 0, 0.1572, 0], ["Li", "2c", 0, 0, 0.5], ["Pa", "4h", 0, 0.3352, 0.5], ["S", "4i", 0.286, 0, 0.3196], ["S", "8j", 0.233, 0.1795, 0.6868]], "relaxed_in": null, "starting_structure": "a calculated one from the Alexandria database"}, "notes_on_the_results": {"notes": ["The electrons settled in another state when the bands were calculated."]}, "run_times": {"relaxation_and_ground_state": ["The learned potential PET-MAD, first guess at the structure, which DFT may not use (11 atoms): 15 s on 4 vCPUs (AMD EPYC).", "r²SCAN+rVV10 single point, 5 runs (11 atoms): from 13 s (45 k-points, light settings) to 39 s (30 k-points, spin-polarised) on 4 vCPUs (Intel Xeon), summing to 1.7 min.", "r²SCAN+rVV10 single point, 14 runs (spin-polarised): from 6 s (11 atoms, 60 k-points, light settings) to 74 s (22 atoms, 24 k-points, light settings) on 16 vCPUs, summing to 3.8 min.", "r²SCAN+rVV10 relaxation, 5 runs (spin-polarised): from 15 s (11 atoms, 63 k-points, 6 steps) to 57 s (22 atoms, 147 k-points, 6 steps) on 16 vCPUs (AMD EPYC), summing to 2.9 min.", "r²SCAN+rVV10 single point (11 atoms, 45 k-points, spin-polarised, light settings): 87 s on 4 vCPUs (Intel Xeon).", "r²SCAN+rVV10 single point (22 atoms, 30 k-points, spin-polarised, light settings): 33 s on 16 vCPUs (AMD EPYC).", "r²SCAN+rVV10 single point (22 atoms, 147 k-points, spin-polarised): 16 min on 32 vCPUs (Intel Xeon).", "r²SCAN+rVV10 relaxation, 2 runs (22 atoms, spin-polarised): 30 min (147 k-points, 7 steps) and 34 min (64 k-points, 9 steps) on 32 vCPUs (Intel Xeon).", "r²SCAN+rVV10 single point with band energies, 3 runs (22 atoms, 147 k-points, bands at 131 k-points, spin-polarised): 2.2 to 2.6 min each on 16 vCPUs (AMD EPYC), summing to 7.3 min.", "r²SCAN+rVV10 single point with band energies (22 atoms, 147 k-points, bands at 131 k-points, spin-polarised): 11 min on 32 vCPUs (Intel Xeon).", "Together these used 52 vCPU-hours."]}}